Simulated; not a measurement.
{"reaction": "Mo(PF3)5 → Mo(PF3)4 + PF3", "what": "Loss of PF3 from pentakis(trifluorophosphine)molybdenum as a neutral molecule, in the gas", "ligands": {"PF3": "trifluorophosphine"}, "about": "Each species is calculated as one uncharged molecule in vacuum, in its lowest form found, whatever its form in a real solid, liquid or vapour. Molecules are chosen to fill series, and some have never been made.", "series": ["Loss of PF3 from M(PF3)5 as a neutral molecule, in the gas", "Loss of PF3 from Mo(PF3)ₙ as a neutral molecule, in the gas"], "method": {"program": "The DFT code, in Gaussian basis sets, with all electrons and scalar relativity (X2C).", "structures": "Shapes, conformers and spins were searched with the learned potential OrbMol-v2. The lowest few of each spin were then relaxed in PBE0-D3(BJ), which also gave the harmonic vibrations. That used x2c-TZVPPall on C and H, and the energies' basis on other atoms.", "energies": "Single points on those structures, each with a search for lower electronic states, in x2c-TZVPPall (quadruple zeta from K on) with added diffuse functions, and with no counterpoise correction. Open shells are unrestricted, and so is a singlet where that lowers it. Each species has the spin that is lowest in ωB97M-V, which is the main method. ωB97M(2) is a double hybrid. Its second-order term can fail badly for a partly filled d shell, above all in the first row.", "CCSD(T)": "On restricted Hartree–Fock orbitals, in x2c-TZVPPall, plus MP2's change on going to x2c-QZVPPall with added diffuse functions. Hf to Hg instead have cc-pwCVTZ-PP and cc-pwCVQZ-PP, with core potentials. The valence is correlated, with any shells just under it, and the rest is frozen. It isn't extrapolated to a complete basis.", "thermal_terms": "An ideal gas at 1 bar, of rigid rotors with PBE0-D3(BJ)'s unscaled harmonic vibrations. The entropy of modes under about 100 cm⁻¹ is damped by Grimme's formula. Only one conformer counts, so entropies and free energies of floppy molecules are rough. All the methods share these terms, and the spin–orbit shift.", "charges_and_bond_orders": "Intrinsic charges and spin populations come from the DFT code's own form of intrinsic atomic orbitals, and bond orders are Wiberg–Mayer indices in similar orbitals.", "spin_orbit_coupling": "Its shift is that of self-consistent two-component PBE0, in a triple-zeta basis with spin–orbit core potentials on heavy atoms. A light degenerate radical has its first-order lowering instead, and a free F, Cl or Br atom has its hydride's shift plus that lowering (an atom's from the DFT code's built-in PBE atom)."}, "check_against_measurements": "On 25 measured binding enthalpies of neutral ligands (mostly CO on transition metals, and amines and ethers on group 13), ωB97M-V is off by a mean of 13 kJ/mol (12%), and misses the marks that were set beforehand. Its changes between like molecules are 52% off, and 23 of the 27 clear ones have the right sign. The other methods' mean errors are PBE0-D3(BJ) 14% (a miss), r²SCAN-D4 17% (a miss), ωB97M(2) 27% (a miss), CCSD(T) 9.9% on 18. CCSD(T)'s leaves out 2 cases with a free Cu atom or opposed spins, withheld by a rule made after this check showed that such values can be far off.", "check_of_the_search": "Of 139 random reactions that were searched again, with 2.5 times the effort and other random starts, 0 of 263 species and 2 of 32 saddles came out over 4 kJ/mol lower. The largest fall in a barrier was 41 kJ/mol (13%). The reaction enthalpies moved by a mean of 0.1 kJ/mol (0.04%). That leaves out 1 whose repeat hadn't ended.", "products_less_reactants": {"enthalpy_at_298_K_kJ_per_mol": {"ωB97M-V": 157.7, "PBE0-D3(BJ)": 169.7, "r²SCAN-D4": 166.8, "ωB97M(2)": 167.8, "CCSD(T)": 161.7}, "agreement": "The 5 values agree on its sign. They span 12 kJ/mol, or 8% of ωB97M-V's.", "its_parts_kJ_per_mol": {"ωB97M-V electronic energy": 164.5, "spin–orbit shift": 0.0, "PBE0-D3(BJ) zero-point energy": -5.8, "heating to 298 K": -0.9}, "PBE0-D3(BJ)_entropy_at_298_K_J_per_mol_K": 171, "ωB97M-V_Gibbs_energy_at_1_bar_kJ_per_mol": {"298 K": 107, "500 K": 70, "700 K": 34}, "D3(BJ)_dispersion's_part_of_PBE0's_value_kJ_per_mol": 24.6}, "the_broken_bond_in_PBE0-D3(BJ)": {"ligand": "PF3", "distances_Å": {"Mo–P": 2.35}, "bond_order": 0.73, "relaxed_force_constant_N_per_m": 163, "ligand's_intrinsic_charge_e": 0.12, "ligand's_Bader_charge_e": -0.1, "electronic_energy_to_part_the_unrelaxed_fragments_kJ_per_mol": 195, "their_relaxation_afterwards_kJ_per_mol": {"the rest": -18, "the ligand": -1}}, "ceilings_on_the_rate": {"method": "A rough ceiling, as no path was searched: the equilibrium constant, times the rate at which the two products would rejoin if every collision of hard spheres 5 Å across did so, and at most kT/h. A barrier to rejoining, a change of spin or the need to line up makes the real rate lower, perhaps by powers of ten. It's the forward rate alone, in the high-pressure limit, so a small molecule at a reactor's pressure can be far slower, and a surface far faster. The rates aren't checked against measurements, and an error of 10 kJ/mol changes one 8-fold at 300 °C. The methods share their entropies, whose error can be tenfold too, and isn't in the spread.", "200 °C": {"log10_of_the_rate_per_s": {"ωB97M-V": 1.4, "PBE0-D3(BJ)": 0.1, "r²SCAN-D4": 0.4, "ωB97M(2)": 0.3, "CCSD(T)": 0.9}, "spread_across_methods_in_powers_of_ten": 1.3, "in_ωB97M-V": {"set_by": "the products' parting", "ΔH_kJ_per_mol": 155, "log10_of_the_prefactor_of_exp(−ΔH/RT)_per_s": 18.5}}, "300 °C": {"log10_of_the_rate_per_s": {"ωB97M-V": 4.4, "PBE0-D3(BJ)": 3.3, "r²SCAN-D4": 3.6, "ωB97M(2)": 3.5, "CCSD(T)": 4.1}, "spread_across_methods_in_powers_of_ten": 1.1, "in_ωB97M-V": {"set_by": "the products' parting", "ΔH_kJ_per_mol": 154, "log10_of_the_prefactor_of_exp(−ΔH/RT)_per_s": 18.5}}, "400 °C": {"log10_of_the_rate_per_s": {"ωB97M-V": 6.6, "PBE0-D3(BJ)": 5.6, "r²SCAN-D4": 5.9, "ωB97M(2)": 5.8, "CCSD(T)": 6.3}, "spread_across_methods_in_powers_of_ten": 0.9, "in_ωB97M-V": {"set_by": "the products' parting", "ΔH_kJ_per_mol": 152, "log10_of_the_prefactor_of_exp(−ΔH/RT)_per_s": 18.4}}}, "species": [{"species": "Mo(PF3)5", "name": "pentakis(trifluorophosphine)molybdenum", "formula": "F15MoP5", "spin": "singlet", "spins_tried": ["singlet", "triplet", "quintet"], "starts_relaxed": {"by the learned potential": 42, "by DFT, until clearly higher": 6}, "in_PBE0-D3(BJ)": {"bonds_to_the_centre": [{"ligand": "PF3", "count": 4, "distances_Å": {"Mo–P": 2.344}, "bond_order": 0.75, "relaxed_force_constant_N_per_m": 171, "ligand's_intrinsic_charge_e": 0.11}, {"ligand": "PF3", "count": 1, "distances_Å": {"Mo–P": 2.231}, "bond_order": 1.15, "relaxed_force_constant_N_per_m": 271, "ligand's_intrinsic_charge_e": 0.1}], "angles_degrees": {"P–Mo–P": [89, 90, 91, 92, 178]}, "centre's_charge_e": {"intrinsic": -0.55, "Bader": 0.61}, "dipole_moment_D": 1.93, "highest_filled_level_eV": -7.62, "orbital_gap_eV": 4.14, "zero_point_energy_kJ_per_mol": 141.9, "entropy_at_298_K_J_per_mol_K": 713, "strongest_harmonic_infrared_bands_[cm⁻¹,km/mol]": [[498, 712], [849, 737], [860, 711], [895, 614], [916, 1577]], "atoms_Å": "Mo 0.000 0.000 0.000; F 0.243 2.721 2.040; P -0.691 1.550 1.616; F -1.977 2.400 1.393; F -1.032 1.014 3.048; F -0.143 -1.850 -2.874; P 0.682 -1.604 -1.576; F 0.766 -3.087 -1.083; F 2.083 -1.516 -2.250; F 2.721 1.562 1.378; P 2.242 0.280 0.636; F 2.854 -0.776 1.617; F 3.363 0.251 -0.445; F -2.955 -1.618 -0.066; P -2.228 -0.358 -0.645; F -3.340 0.689 -0.340; F -2.573 -0.573 -2.149; F 1.183 2.835 -1.233; P 0.191 1.648 -1.491; F -1.054 2.527 -1.859; F 0.644 1.346 -2.961"}}, {"species": "Mo(PF3)4", "name": "tetrakis(trifluorophosphine)molybdenum", "formula": "F12MoP4", "spin": "singlet", "spins_tried": ["singlet", "triplet", "quintet"], "starts_relaxed": {"by the learned potential": 42, "by DFT, until clearly higher": 6}, "in_PBE0-D3(BJ)": {"bonds_to_the_centre": [{"ligand": "PF3", "count": 2, "distances_Å": {"Mo–P": 2.345}, "bond_order": 0.75, "relaxed_force_constant_N_per_m": 152, "ligand's_intrinsic_charge_e": 0.11}, {"ligand": "PF3", "count": 2, "distances_Å": {"Mo–P": 2.216}, "bond_order": 1.2, "relaxed_force_constant_N_per_m": 277, "ligand's_intrinsic_charge_e": 0.11}], "angles_degrees": {"P–Mo–P": [89, 90, 179]}, "centre's_charge_e": {"intrinsic": -0.43, "Bader": 0.6}, "dipole_moment_D": 3.6, "highest_filled_level_eV": -7.29, "orbital_gap_eV": 4.14, "zero_point_energy_kJ_per_mol": 113.5, "entropy_at_298_K_J_per_mol_K": 611, "strongest_harmonic_infrared_bands_[cm⁻¹,km/mol]": [[493, 373], [844, 992], [875, 1227], [922, 421], [966, 234]], "atoms_Å": "Mo 0.000 0.000 0.000; F -2.991 -1.433 -0.686; P -2.278 -0.461 0.315; F -3.336 0.673 0.300; F -2.729 -1.160 1.642; F -1.477 2.502 1.594; P -0.140 1.712 1.399; F 0.143 1.446 2.925; F 0.786 2.966 1.255; F 3.290 -0.011 0.805; P 2.284 0.425 -0.314; F 3.015 -0.248 -1.526; F 2.811 1.869 -0.524; F -0.600 0.771 -3.116; P -0.497 1.374 -1.666; F -1.845 2.168 -1.697; F 0.429 2.582 -2.034"}}, {"species": "PF3", "name": "phosphorus trifluoride", "formula": "F3P", "smiles": "FP(F)F", "spin": "singlet"}], "run_times": ["search over shapes, conformers and spins, with the learned potential OrbMol-v2, 3 runs (4 to 21 atoms): 13 to 177 s each on 4 vCPUs (AMD EPYC).", "PBE0-D3(BJ) relaxations and vibrations, in the DFT code, 2 runs (17 to 21 atoms): 1,654 to 2,724 s each on 16 vCPUs (AMD EPYC).", "single points in four functionals, with PBE0's charges and bond orders, in the DFT code, 2 runs (17 to 21 atoms): 320 to 364 s each on 16 vCPUs (AMD EPYC).", "PBE0-D3(BJ) relaxations and vibrations, in the DFT code (4 atoms): 23 s on 4 vCPUs (AMD EPYC).", "single points in four functionals, with PBE0's charges and bond orders, in the DFT code (4 atoms): 13 s on 4 vCPUs (AMD EPYC).", "PBE0 single points without and with spin–orbit coupling, in the DFT code (21 atoms): 34 s on 16 vCPUs (AMD EPYC).", "CCSD(T) in a triple-zeta basis, and MP2 in a quadruple-zeta one, in the DFT code (21 atoms): 162 s on one H200.", "PBE0 single points without and with spin–orbit coupling, in the DFT code (17 atoms): 51 s on 8 vCPUs (AMD EPYC).", "CCSD(T) in a triple-zeta basis, and MP2 in a quadruple-zeta one, in the DFT code (17 atoms): 61 s on one H100.", "PBE0 single points without and with spin–orbit coupling, in the DFT code (4 atoms): 4 s on 4 vCPUs (AMD EPYC).", "CCSD(T) in a triple-zeta basis, and MP2 in a quadruple-zeta one, in the DFT code (4 atoms): 8 s on 4 vCPUs (AMD EPYC).", "PBE0-D3(BJ) single points of the two unrelaxed fragments, in the DFT code (17 atoms): 122 s on 8 vCPUs (Intel Xeon)."]}